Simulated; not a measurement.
{"series": "Core levels of the products of the adsorption of compounds of Hf on Si(100)-(2×1), with one OH and one H on each dimer, and every OH on the same side of the row", "what_changes": "the ligands", "about": "These values are gathered from the members' own records, and the series may have further members that aren't given here. A pair of members is compared in the methods that have both. The methods disagree on it if two put it in opposite orders, each by more than any stated margin, and it's otherwise too close to tell if one is within that margin. Signs are counted likewise. A percentage is null where the mean size is within the margin. Agreement between methods doesn't show that they're right.", "quantities": [{"quantity": "Hf 4f7/2 binding energy from the clean face's vacuum level, in eV", "methods_and_checks": ["Plane-wave PAW DFT in VASP 6.6.1, as the difference of total energies with and without a core hole, corrected on a surface for the hole's periodic images. Each functional takes the same structure, which r²SCAN+rVV10 in our DFT code relaxed, mostly from a learned potential's proposal. Each element's binding energies are tied to one measured line, so the functionals' agreement on their size shows little, and it's their changes between members that test them. The runs have a frozen core, and on our test molecules r²SCAN's 2p shifts of Al, Si, P and S were on average 6 to 7% larger than all-electron PySCF's, by up to 0.6 eV, and some metals' were off by as large a share or more. A small shift whose initial- and final-state parts nearly cancel can be off by a larger one. A member with unlike atoms of an element gives the sort that its note names. Unless the quantity names an element, that atom can be of another element from one member to the next, as the one that binds comes first. Outside metals each face has its own zero, its vacuum level, so a change of binding energy between faces includes that of their potentials, and spectra wouldn't show it as it stands. Members can differ in their site and coverage, and their own records have the known errors."], "members": [{"member": "Hf(NEtMe)4", "note": "4f7/2 of Hf in C12H33HfN4, bonded to 4 N, and to O of the surface; its own record has a doubt; its sort is unchecked against measurements. Its energy was slow to settle, probably as electrons drifted into a level that the hole pulls down, so every functional's value may include some or all of that transfer.", "PBEsol": 19.72}, {"member": "Hf(NEt2)4", "note": "4f7/2 of Hf in C16H41HfN4, bonded to 4 N, and to O of the surface; its sort is unchecked against measurements", "r²SCAN": 20.17, "HSE06": 20.17, "PBEsol": 19.83}]}, {"quantity": "shift of the named atom's line from the free molecule's, in eV", "methods_and_checks": ["Plane-wave PAW DFT in VASP 6.6.1, as the difference of total energies with and without a core hole, corrected on a surface for the hole's periodic images. Each functional takes the same structure, which r²SCAN+rVV10 in our DFT code relaxed, mostly from a learned potential's proposal. Each element's binding energies are tied to one measured line, so the functionals' agreement on their size shows little, and it's their changes between members that test them. The runs have a frozen core, and on our test molecules r²SCAN's 2p shifts of Al, Si, P and S were on average 6 to 7% larger than all-electron PySCF's, by up to 0.6 eV, and some metals' were off by as large a share or more. A small shift whose initial- and final-state parts nearly cancel can be off by a larger one. A member with unlike atoms of an element gives the sort that its note names. Unless the quantity names an element, that atom can be of another element from one member to the next, as the one that binds comes first. Outside metals each face has its own zero, its vacuum level, so a change of binding energy between faces includes that of their potentials, and spectra wouldn't show it as it stands. Members can differ in their site and coverage, and their own records have the known errors."], "members": [{"member": "Hf(NEtMe)4", "note": "4f7/2 of Hf in C12H33HfN4, bonded to 4 N, and to O of the surface; counted from free Hf(NEtMe)4's Hf bonded to 4 N; its own record has a doubt; its sort is unchecked against measurements. Its energy was slow to settle, probably as electrons drifted into a level that the hole pulls down, so every functional's value may include some or all of that transfer.", "HSE06": -0.08, "PBEsol": -0.14}, {"member": "Hf(NEt2)4", "note": "4f7/2 of Hf in C16H41HfN4, bonded to 4 N, and to O of the surface; counted from free Hf(NEt2)4's Hf bonded to 4 N; its sort is unchecked against measurements", "r²SCAN": 0.12, "HSE06": 0.13, "PBEsol": 0.06}]}, {"quantity": "N 1s binding energy from the clean face's vacuum level, in eV", "methods_and_checks": ["Plane-wave PAW DFT in VASP 6.6.1, as the difference of total energies with and without a core hole, corrected on a surface for the hole's periodic images. Each functional takes the same structure, which r²SCAN+rVV10 in our DFT code relaxed, mostly from a learned potential's proposal. Each element's binding energies are tied to one measured line, so the functionals' agreement on their size shows little, and it's their changes between members that test them. The runs have a frozen core, and on our test molecules r²SCAN's 2p shifts of Al, Si, P and S were on average 6 to 7% larger than all-electron PySCF's, by up to 0.6 eV, and some metals' were off by as large a share or more. A small shift whose initial- and final-state parts nearly cancel can be off by a larger one. A member with unlike atoms of an element gives the sort that its note names. Unless the quantity names an element, that atom can be of another element from one member to the next, as the one that binds comes first. Outside metals each face has its own zero, its vacuum level, so a change of binding energy between faces includes that of their potentials, and spectra wouldn't show it as it stands. Members can differ in their site and coverage, and their own records have the known errors."], "members": [{"member": "Hf(NEtMe)4", "note": "1s of N in C12H33HfN4, bonded to H, 2 C and Hf; its sort is unchecked against measurements", "r²SCAN": 404.4, "HSE06": 404.46, "PBEsol": 404.43}, {"member": "Hf(NEt2)4", "note": "1s of N in C16H41HfN4, bonded to H, 2 C and Hf; its sort is unchecked against measurements", "r²SCAN": 404.12, "HSE06": 404.22, "PBEsol": 404.15}], "agreement": {"margin": 0.1, "all methods": {"on_each_member's_sign": {"agree": 2, "disagree": 0}, "on_each_pair's_order": {"agree": 1, "disagree": 0}}, "HSE06 against r²SCAN": {"on_each_member's_sign": {"agree": 2, "disagree": 0}, "on_each_pair's_order": {"agree": 1, "disagree": 0}, "mean_difference": 0.08, "mean_absolute_difference_as_percent_of_the_mean_size": 0.0, "mean_absolute_difference_in_changes_between_members_as_percent_of_their_mean_size": 14.3}, "PBEsol against r²SCAN": {"on_each_member's_sign": {"agree": 2, "disagree": 0}, "on_each_pair's_order": {"agree": 1, "disagree": 0}, "mean_difference": 0.03, "mean_absolute_difference_as_percent_of_the_mean_size": 0.0, "mean_absolute_difference_in_changes_between_members_as_percent_of_their_mean_size": 0.0}}}, {"quantity": "C 1s binding energy from the clean face's vacuum level, in eV", "methods_and_checks": ["Plane-wave PAW DFT in VASP 6.6.1, as the difference of total energies with and without a core hole, corrected on a surface for the hole's periodic images. Each functional takes the same structure, which r²SCAN+rVV10 in our DFT code relaxed, mostly from a learned potential's proposal. Each element's binding energies are tied to one measured line, so the functionals' agreement on their size shows little, and it's their changes between members that test them. The runs have a frozen core, and on our test molecules r²SCAN's 2p shifts of Al, Si, P and S were on average 6 to 7% larger than all-electron PySCF's, by up to 0.6 eV, and some metals' were off by as large a share or more. A small shift whose initial- and final-state parts nearly cancel can be off by a larger one. A member with unlike atoms of an element gives the sort that its note names. Unless the quantity names an element, that atom can be of another element from one member to the next, as the one that binds comes first. Outside metals each face has its own zero, its vacuum level, so a change of binding energy between faces includes that of their potentials, and spectra wouldn't show it as it stands. Members can differ in their site and coverage, and their own records have the known errors."], "members": [{"member": "Hf(NEtMe)4", "note": "1s of C in C12H33HfN4, bonded to 3 H and N; its sort is unchecked against measurements", "r²SCAN": 289.47, "HSE06": 289.5, "PBEsol": 289.42}, {"member": "Hf(NEt2)4", "note": "1s of C in C16H41HfN4, bonded to 2 H, N and C; its sort is unchecked against measurements", "r²SCAN": 289.97, "HSE06": 290.01, "PBEsol": 289.98}], "agreement": {"margin": 0.1, "all methods": {"on_each_member's_sign": {"agree": 2, "disagree": 0}, "on_each_pair's_order": {"agree": 1, "disagree": 0}}, "HSE06 against r²SCAN": {"on_each_member's_sign": {"agree": 2, "disagree": 0}, "on_each_pair's_order": {"agree": 1, "disagree": 0}, "mean_difference": 0.035, "mean_absolute_difference_as_percent_of_the_mean_size": 0.0, "mean_absolute_difference_in_changes_between_members_as_percent_of_their_mean_size": 2.0}, "PBEsol against r²SCAN": {"on_each_member's_sign": {"agree": 2, "disagree": 0}, "on_each_pair's_order": {"agree": 1, "disagree": 0}, "mean_difference": -0.02, "mean_absolute_difference_as_percent_of_the_mean_size": 0.0, "mean_absolute_difference_in_changes_between_members_as_percent_of_their_mean_size": 12.0}}}]}